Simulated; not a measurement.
{"formula": "CeB12H12", "space_group": "P31c", "property": "orbital make-up of the electronic states", "method": {"name": "r²SCAN, with Löwdin's projections of the states", "program": "our DFT code", "known_error": "In our tests on 61 crystals, our DFT code and VASP agreed within 0.05 eV on a centre and 1 point on a share nine times in ten, but another choice of orbitals often changes a share by 10 to 60% of itself, and typically moves a centre by 0.1 eV, or by 0.3 for an early metal's d and 0.7 for a metal's p."}, "notes": ["Our DFT code projects the states on free atoms' orbitals, made orthogonal by Löwdin's method, and our own script averages over energy, so counts and shares are approximate.", "The remaining notes are on the crystal's structure and ground state.", "r²SCAN leaves the 4f electron of trivalent Ce at the Fermi level, which can make an insulator a metal. A partly filled 4f shell has several states in r²SCAN, and a calculation can end in one that is up to 0.1 eV per atom above the lowest.", "Beside the open 4f shell of trivalent Ce, Eu or Yb, the gap in r²SCAN usually opens at the 4f levels, and was 4 to 8 times too narrow in our tests on five oxides.", "r²SCAN can choose the wrong magnetic order, or give one to a crystal that really has none."], "caution": "The crystal's structure or ground state is in some doubt; see the notes after the results.", "values": {"filled_shells": null, "shares_of_the_band_edges_percent": null}, "structure": {"cell": {"a": 7.023, "c": 11.398}, "sites": [["Ce", "2b", "1/3", "2/3", -0.0029], ["B", "6c", 0.0716, 0.4713, 0.3422], ["B", "6c", 0.136, 0.7323, 0.3982], ["B", "6c", 0.1718, 0.5445, 0.487], ["B", "6c", 0.2127, 0.7083, 0.2528], ["H", "6c", -0.0024, 0.7786, 0.4205], ["H", "6c", 0.0613, 0.458, 0.5721], ["H", "6c", 0.1134, 0.447, 0.8174], ["H", "6c", 0.1261, 0.7395, 0.1697]], "relaxed_in": "r²SCAN", "starting_structure": "a guess, made by putting other elements into another crystal's structure, and relaxing or resizing it with learned potentials"}, "ground_state": {"method": "r²SCAN", "program": "our DFT code", "energy_above_hull_meV_per_atom": 0, "magnetic_order": "ferromagnetic", "kind_of_order_is_decided_in_this_method": false}, "notes_on_the_results": {"notes": ["A run for this analysis departs from the ground state's: a moment differs by 3.19 μB. So one of the two isn't converged, or they are in different states. For that reason its figures, which follow, don't count as the crystal's values. Filled states per atom, of the shells that this analysis covers, with their centre, and in brackets their mean energies around the 10% and the 90% mark: Ce 5d, 0.9 electrons at −8.04 eV (−11.50 to −4.16); Ce 4f, 1.8 electrons at −0.06 eV (−0.46 to 0.00); B 2p, 2.3 electrons at −7.90 eV (−12.77 to −5.93); H 1s, 0.9 electrons at −8.13 eV (−10.91 to −6.09). Energies are from the valence-band top, and states are counted down to −12 eV, or −17 for Ce 5d and B 2p. A shell may have gaps between its marks, and a little weight in a distant band can pull either one far out. The d shell of Ce is wide enough to take in part of its neighbours' states, so its count can be too high.", "A run for this analysis departs from the ground state's: a moment differs by 3.19 μB. So one of the two isn't converged, or they are in different states. For that reason its figures, which follow, don't count as the crystal's values. States within 0.3 eV of the valence-band top: 87% Ce 4f, 5% B 2p, 3% Ce 5d, 2% H 1s and 3% in other orbitals. The highest filled state itself is 90% Ce 4f, 4% B 2p, 3% Ce 5d and 1% H 1s. The d shell of Ce is wide enough to take in part of its neighbours' states, so its share can be too high. States within 0.3 eV of the conduction-band bottom: 50% Ce 5d, 34% B 2p, 6% Ce 4f, 3% H 1s and 7% in other orbitals. The lowest empty state itself is 53% Ce 5d, 29% B 2p, 6% Ce 4f, 4% H 1s and 8% in other orbitals. The analysis covers only Ce 5d, Ce 4f, B 2p and H 1s, so any other shell, such as the s of Ce, counts among the other orbitals, however large its part. The other spin's edge lies 5.78 eV below the top and 0.23 eV above the bottom. The top and the bottom have the same spin.", "The remaining notes are on the crystal's structure and ground state.", "The magnetic order is undecided, since an order that lay near or below parallel spins in rougher runs has no final run on this structure.", "A distortion to a lower symmetry shifts atoms by up to 0.04 Å, which is averaged out in the structure that is given."]}, "run_times": {"this_property": ["Our DFT code, r²SCAN single point with density of states, with its SCF unconverged, 2 runs (100 atoms, 270-point k-mesh for the density of states, spin-polarised): 30 min (45 k-points) and 51 min (96 k-points) on 16 vCPUs.", "Our DFT code, r²SCAN single point with density of states, 2 runs (100 atoms, 270-point k-mesh for the density of states, spin-polarised): 68 min (45 k-points) and 87 min (96 k-points) on 32 vCPUs (Intel Xeon).", "Together these used 104 vCPU-hours."]}}